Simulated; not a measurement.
{"formula": "La5Si3N9", "space_group": "Cmce", "property": "effective masses", "method": {"name": "r²SCAN without spin–orbit coupling or phonons, as the bare bands' conductivity masses, averaged over each edge's carriers at 300 K", "program": "The DFT code and BoltzTraP2 26.3.1", "known_error": "In our tests against HSE06 with spin–orbit coupling, r²SCAN's mean masses were 8% off for the electrons of 12 semiconductors and 13% off for the holes of nine, which were mostly too light."}, "notes": ["A carrier's mass is the harmonic mean over directions.", "The distance to the next band is the least at one k-point, among the states within 0.1 eV of the edge.", "Coordinates of k are in the reciprocal axes of the conventional cell.", "The remaining notes are on the crystal's structure and ground state.", "The gap in r²SCAN is typically 20 to 30% too narrow, by our tests."], "values": {"electron_mass_mₑ": 1.8, "electron_masses_by_direction_mₑ": {"along b": 0.97, "along c": 2.5, "along a": 5.2}, "electron_density_of_states_mass_mₑ": 2.2, "effective_density_of_conduction_states_at_300_K_per_cm3": 8.1e+19, "conduction_bottom_at": "zone-boundary point k = (0, 1, 0)", "distance_to_the_next_conduction_band_eV": 0.0, "hole_mass_mₑ": 1.5, "hole_masses_by_direction_mₑ": {"along a": 1.2, "along b": 1.6, "along c": 2.0}, "hole_density_of_states_mass_mₑ": 2.1, "effective_density_of_valence_states_at_300_K_per_cm3": 7.5e+19, "valence_top_at": "zone-boundary point k = (0, 1, 0)", "distance_to_the_next_valence_band_eV": 0.0}, "structure": {"cell": {"a": 10.677, "b": 11.435, "c": 16.032}, "sites": [["La", "8d", 0.2068, 0, 0], ["La", "8f", 0, 0.0038, 0.3863], ["La", "8f", 0, 0.0179, 0.8378], ["La", "16g", 0.2106, 0.2436, 0.6305], ["Si", "8e", 0.25, 0.0357, 0.25], ["Si", "8f", 0, 0.2223, 0.2737], ["Si", "8f", 0, 0.2381, 0.4824], ["N", "8f", 0, 0.1365, 0.0444], ["N", "8f", 0, 0.1626, 0.7056], ["N", "8f", 0, 0.2299, 0.8757], ["N", "16g", 0.1246, 0.1304, 0.2575], ["N", "16g", 0.1312, 0.1471, 0.4996], ["N", "16g", 0.2382, 0.0354, 0.8453]], "relaxed_in": "r²SCAN", "starting_structure": "a calculated one from the Materials Project"}, "ground_state": {"method": "r²SCAN", "program": "dft", "energy_above_hull_meV_per_atom": 0, "magnetic_order": "none"}, "run_times": {"this_property": ["r²SCAN single point with band energies, 5 runs (68 atoms, 16 k-points): from 30 s (bands at 18 k-points) to 6.4 min (bands at 320 k-points) on 16 vCPUs (AMD EPYC), summing to 19 min.", "BoltzTraP2, band interpolation and Boltzmann transport (68 atoms, 16 bands, 298 irreducible k-points): 4 s on 4 vCPUs (Intel Xeon).", "Together these used 5.0 vCPU-hours."]}}